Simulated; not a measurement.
{"formula": "TlCuSbS3", "space_group": "Cmcm", "property": "band gap", "method": {"name": "HSE06, without phonons or spin–orbit coupling", "program": "dft", "known_error": "In our tests HSE06 closed several narrow gaps, of up to 0.3 eV, and an optical one of 0.75 eV. A zero can also be false where the real crystal has a lower symmetry."}, "notes": ["The calculation keeps the crystal's symmetry, so it could miss a gap that needs orbitals or charges to order, or atoms to pair."], "structure": {"cell": {"a": 3.879, "b": 13.393, "c": 10.387}, "sites": [["Tl", "4c", 0, 0.2747, 0.25], ["Cu", "4c", 0, 0.5804, 0.25], ["Sb", "4a", 0, 0, 0], ["S", "4c", 0, 0.9691, 0.25], ["S", "8f", 0, 0.3669, 0.5431]], "relaxed_in": "r²SCAN", "starting_structure": "a calculated one from the Alexandria database"}, "values": {"band_gap_eV": 0.0, "band_gap_with_spin_orbit_eV": null}, "ground_state": {"method": "r²SCAN", "program": "dft", "energy_above_hull_meV_per_atom": 85, "band_gap_eV": 0.0, "band_gap_with_spin_orbit_eV": 0.0, "magnetic_order": "none"}, "notes_on_the_results": {"notes": ["HSE06 with spin–orbit coupling wasn't run, since so plain a metal would have no gap with it either."]}, "run_times": {"this_property": ["HSE06 single point with band energies (12 atoms, 81 k-points, bands at 11 k-points): 27 s on 16 vCPUs (AMD EPYC).", "HSE06 single point (12 atoms, 81 k-points): 15 s on 16 vCPUs (AMD EPYC).", "Together these used 11 vCPU-minutes."]}}